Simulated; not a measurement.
{"series": "on Mo(110), with half a layer of O in threefold hollows (2×1): TiL₄ dissociates at its bond to L", "what_changes": "the ligand L", "about": "These values are gathered from the members' own records, and the series may have further members that aren't given here. A pair of members is compared in the methods that have both. The methods disagree on it if two put it in opposite orders, each by more than any stated margin, and it's otherwise too close to tell if one is within that margin. Signs are counted likewise. A percentage is null where the mean size is within the margin. Agreement between methods doesn't show that they're right.", "quantities": [{"quantity": "the barrier from the lowest earlier minimum on the surface to the saddle, in eV", "methods_and_checks": ["Plane-wave PAW DFT on slabs in the DFT code, with no zero-point terms. A learned potential proposed the structures, r²SCAN+rVV10 converged them, and any other method is a single point on those. This sort of step missed our check against measurements. Against 10 barriers from the gas to the dissociation of H₂, CH₄ and NH₃ on elemental metals, derived from experiments, r²SCAN+rVV10 was off by 0.34 eV on average (55% of their mean size), and too low in 9. Of 24 differences over 0.3 eV between those cases, r²SCAN+rVV10 had the right sign in 24, and was off by 0.26 eV (35%) on average. Most of the references are for a rigid face, where ours relaxes. That of H₂ on Ru is on the way in from the gas, where ours is a later saddle. No precursor was checked. RPBE has no dispersion term, so can put a state that dispersion binds, as it does a large adsorbed molecule, far too high. The methods' agreement is therefore also counted without it."], "members": [{"member": "Cl", "note": "Its own record lists a doubt. Its path starts with one bond already parted, for which no saddle was located.", "r²SCAN+rVV10": 0.02, "rev-vdW-DF2": 0.0, "RPBE": 0.02}, {"member": "NMe₂", "note": "Its own record lists a doubt.", "r²SCAN+rVV10": 0.02, "rev-vdW-DF2": 0.03, "RPBE": 0.08}], "agreement": {"margin": 0.03, "all methods but RPBE": {"on_each_member's_sign": {"agree": 0, "disagree": 0, "too_close_to_tell": 2}, "on_each_pair's_order": {"agree": 0, "disagree": 0, "too_close_to_tell": 1}}, "all methods": {"on_each_member's_sign": {"agree": 0, "disagree": 0, "too_close_to_tell": 2}, "on_each_pair's_order": {"agree": 0, "disagree": 0, "too_close_to_tell": 1}}, "rev-vdW-DF2 against r²SCAN+rVV10": {"on_each_member's_sign": {"agree": 0, "disagree": 0, "too_close_to_tell": 2}, "on_each_pair's_order": {"agree": 0, "disagree": 0, "too_close_to_tell": 1}, "mean_difference": -0.005, "mean_absolute_difference_as_percent_of_the_mean_size": null, "mean_absolute_difference_in_changes_between_members_as_percent_of_their_mean_size": null}, "RPBE against r²SCAN+rVV10": {"on_each_member's_sign": {"agree": 0, "disagree": 0, "too_close_to_tell": 2}, "on_each_pair's_order": {"agree": 0, "disagree": 0, "too_close_to_tell": 1}, "mean_difference": 0.03, "mean_absolute_difference_as_percent_of_the_mean_size": null, "mean_absolute_difference_in_changes_between_members_as_percent_of_their_mean_size": null}}}, {"quantity": "the largest rise on the whole way from the reactants to the products, any desorption included, in eV", "methods_and_checks": ["Plane-wave PAW DFT on slabs in the DFT code, with no zero-point terms. A learned potential proposed the structures, r²SCAN+rVV10 converged them, and any other method is a single point on those. This sort of step missed our check against measurements. Against 10 barriers from the gas to the dissociation of H₂, CH₄ and NH₃ on elemental metals, derived from experiments, r²SCAN+rVV10 was off by 0.34 eV on average (55% of their mean size), and too low in 9. Of 24 differences over 0.3 eV between those cases, r²SCAN+rVV10 had the right sign in 24, and was off by 0.26 eV (35%) on average. Most of the references are for a rigid face, where ours relaxes. That of H₂ on Ru is on the way in from the gas, where ours is a later saddle. No precursor was checked. RPBE has no dispersion term, so can put a state that dispersion binds, as it does a large adsorbed molecule, far too high. The methods' agreement is therefore also counted without it."], "members": [{"member": "Cl", "note": "Its own record lists a doubt. Its path starts with one bond already parted, for which no saddle was located.", "r²SCAN+rVV10": 0.02, "rev-vdW-DF2": 0.0, "RPBE": 0.02}, {"member": "NMe₂", "note": "Its own record lists a doubt.", "r²SCAN+rVV10": 0.02, "rev-vdW-DF2": 0.03, "RPBE": 1.69}], "agreement": {"margin": 0.03, "all methods but RPBE": {"on_each_member's_sign": {"agree": 0, "disagree": 0, "too_close_to_tell": 2}, "on_each_pair's_order": {"agree": 0, "disagree": 0, "too_close_to_tell": 1}}, "all methods": {"on_each_member's_sign": {"agree": 0, "disagree": 0, "too_close_to_tell": 2}, "on_each_pair's_order": {"agree": 0, "disagree": 0, "too_close_to_tell": 1}}, "rev-vdW-DF2 against r²SCAN+rVV10": {"on_each_member's_sign": {"agree": 0, "disagree": 0, "too_close_to_tell": 2}, "on_each_pair's_order": {"agree": 0, "disagree": 0, "too_close_to_tell": 1}, "mean_difference": -0.005, "mean_absolute_difference_as_percent_of_the_mean_size": null, "mean_absolute_difference_in_changes_between_members_as_percent_of_their_mean_size": null}, "RPBE against r²SCAN+rVV10": {"on_each_member's_sign": {"agree": 0, "disagree": 0, "too_close_to_tell": 2}, "on_each_pair's_order": {"agree": 0, "disagree": 0, "too_close_to_tell": 1}, "mean_difference": 0.835, "mean_absolute_difference_as_percent_of_the_mean_size": null, "mean_absolute_difference_in_changes_between_members_as_percent_of_their_mean_size": null}}}, {"quantity": "the saddle's energy from the gas, in eV", "methods_and_checks": ["Plane-wave PAW DFT on slabs in the DFT code, with no zero-point terms. A learned potential proposed the structures, r²SCAN+rVV10 converged them, and any other method is a single point on those. This sort of step missed our check against measurements. Against 10 barriers from the gas to the dissociation of H₂, CH₄ and NH₃ on elemental metals, derived from experiments, r²SCAN+rVV10 was off by 0.34 eV on average (55% of their mean size), and too low in 9. Of 24 differences over 0.3 eV between those cases, r²SCAN+rVV10 had the right sign in 24, and was off by 0.26 eV (35%) on average. Most of the references are for a rigid face, where ours relaxes. That of H₂ on Ru is on the way in from the gas, where ours is a later saddle. No precursor was checked. RPBE has no dispersion term, so can put a state that dispersion binds, as it does a large adsorbed molecule, far too high. The methods' agreement is therefore also counted without it."], "members": [{"member": "Cl", "note": "Its own record lists a doubt. Its path starts with one bond already parted, for which no saddle was located.", "r²SCAN+rVV10": -2.09, "rev-vdW-DF2": -1.74, "RPBE": 0.04}, {"member": "NMe₂", "note": "Its own record lists a doubt.", "r²SCAN+rVV10": -2.22, "rev-vdW-DF2": -1.68, "RPBE": 1.69}], "agreement": {"margin": 0.03, "all methods but RPBE": {"on_each_member's_sign": {"agree": 2, "disagree": 0}, "on_each_pair's_order": {"agree": 0, "disagree": 1}}, "all methods": {"on_each_member's_sign": {"agree": 0, "disagree": 2}, "on_each_pair's_order": {"agree": 0, "disagree": 1}}, "rev-vdW-DF2 against r²SCAN+rVV10": {"on_each_member's_sign": {"agree": 2, "disagree": 0}, "on_each_pair's_order": {"agree": 0, "disagree": 1}, "mean_difference": 0.445, "mean_absolute_difference_as_percent_of_the_mean_size": 20.6, "mean_absolute_difference_in_changes_between_members_as_percent_of_their_mean_size": 146.2}, "RPBE against r²SCAN+rVV10": {"on_each_member's_sign": {"agree": 0, "disagree": 2}, "on_each_pair's_order": {"agree": 0, "disagree": 1}, "mean_difference": 3.02, "mean_absolute_difference_as_percent_of_the_mean_size": 140.1, "mean_absolute_difference_in_changes_between_members_as_percent_of_their_mean_size": 1369.2}}}, {"quantity": "the reaction energy, in eV", "methods_and_checks": ["Plane-wave PAW DFT on slabs in the DFT code, with no zero-point terms. A learned potential proposed the structures, r²SCAN+rVV10 converged them, and any other method is a single point on those. This sort of step missed our check against measurements. Against 10 barriers from the gas to the dissociation of H₂, CH₄ and NH₃ on elemental metals, derived from experiments, r²SCAN+rVV10 was off by 0.34 eV on average (55% of their mean size), and too low in 9. Of 24 differences over 0.3 eV between those cases, r²SCAN+rVV10 had the right sign in 24, and was off by 0.26 eV (35%) on average. Most of the references are for a rigid face, where ours relaxes. That of H₂ on Ru is on the way in from the gas, where ours is a later saddle. No precursor was checked. RPBE has no dispersion term, so can put a state that dispersion binds, as it does a large adsorbed molecule, far too high. The methods' agreement is therefore also counted without it."], "members": [{"member": "Cl", "note": "Its own record lists a doubt.", "r²SCAN+rVV10": -3.11, "rev-vdW-DF2": -2.66, "RPBE": -0.64}, {"member": "NMe₂", "note": "Its own record lists a doubt.", "r²SCAN+rVV10": -3.47, "rev-vdW-DF2": -2.97, "RPBE": 0.36}], "agreement": {"margin": 0.03, "all methods but RPBE": {"on_each_member's_sign": {"agree": 2, "disagree": 0}, "on_each_pair's_order": {"agree": 1, "disagree": 0}}, "all methods": {"on_each_member's_sign": {"agree": 1, "disagree": 1}, "on_each_pair's_order": {"agree": 0, "disagree": 1}}, "rev-vdW-DF2 against r²SCAN+rVV10": {"on_each_member's_sign": {"agree": 2, "disagree": 0}, "on_each_pair's_order": {"agree": 1, "disagree": 0}, "mean_difference": 0.475, "mean_absolute_difference_as_percent_of_the_mean_size": 14.4, "mean_absolute_difference_in_changes_between_members_as_percent_of_their_mean_size": 13.9}, "RPBE against r²SCAN+rVV10": {"on_each_member's_sign": {"agree": 1, "disagree": 1}, "on_each_pair's_order": {"agree": 0, "disagree": 1}, "mean_difference": 3.15, "mean_absolute_difference_as_percent_of_the_mean_size": 95.7, "mean_absolute_difference_in_changes_between_members_as_percent_of_their_mean_size": 377.8}}}]}